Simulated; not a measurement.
{"formula": "CaIn2O4", "space_group": "Fd-3m", "property": "lattice thermal conductivity", "of": {"temperature_K": 300}, "method": {"name": "the phonons' Boltzmann equation with three-phonon, four-phonon and isotope scattering, and wave-like tunnelling between branches, on forces from r²SCAN", "program": "The DFT code, phono3py 4.13 and FourPhonon 1.3, with our own scripts for the force constants", "known_error": "In our test of r²SCAN near 300 K on 44 crystals that are bonded in three dimensions, it lay typically 13% above single crystals' measured values and 50% above polycrystals', and one in ten was off by a factor of 2."}, "notes": ["The crystal is taken as perfectly ordered, and any mixing of its elements on one kind of site, as in a solid solution, would usually lower the conductivity, and greatly if their masses differ widely.", "The conductivity is a mean over directions, for the perfect lattice as it is at 0 K, whether or not that survives to this temperature.", "The force constants were fitted to the forces in 44 randomly displaced supercells, with Born charges found by perturbation theory with r²SCAN.", "The strongest bonds set the cubic forces' share, which says little of a loosely held atom.", "The carriers' medians are weighted by the heat that each mode carries, and that of the free path needn't be the product of the other two. These medians follow whichever modes still carry the heat, so more scattering can raise them.", "Branches are counted from the lowest at each wavevector.", "The phonons' mesh has 729 wavevectors, and a listed mode's share of the heat is that of all its equivalent wavevectors together. The modes nearest Γ also stand for the longer waves that the mesh misses, so their shares, and those of the lowest frequencies, depend on the mesh.", "Tunnelling between branches is in the conductivity, and is left out of the shares of the heat and of the medians.", "The grains' walls are taken to scatter every phonon.", "Wavevectors q are in the reciprocal axes of the conventional cell.", "The remaining notes are on the crystal's structure and ground state.", "The gap in r²SCAN is typically 20 to 30% too narrow, by our tests."], "caution": "The crystal's structure or ground state is in some doubt; see the notes after the results.", "structure": {"origin_choice": 2, "cell": {"a": 9.28}, "sites": [["Ca", "8a", 0.125, 0.125, 0.125], ["In", "16d", 0.5, 0.5, 0.5], ["O", "32e", 0.264, 0.264, 0.264]], "relaxed_in": "r²SCAN", "starting_structure": "a calculated one from the Materials Project"}, "values": {"conductivity_W_per_m_K": 15, "isotopically_pure_conductivity_W_per_m_K": 15, "conductivity_in_100_nm_grains_W_per_m_K": 6.8, "frequency_below_which_heat_is_carried_in_100_nm_grains_cm-1": {"50%": 74, "90%": 219}, "percent_of_heat_by_the_lowest_three_branches_in_100_nm_grains": 67, "lattice_thermal_diffusivity_mm2_per_s": 6.2, "isochoric_heat_capacity_MJ_per_m3_K": 2.35, "heat_carriers": {"median_free_path_nm": 150, "median_speed_km_per_s": 3.0, "median_lifetime_ps": 37, "percent_of_heat_capacity_that_carries_half_the_heat": 0.63}, "frequency_below_which_heat_is_carried_cm-1": {"50%": 50, "90%": 132}, "percent_of_heat_by_frequency_cm-1": {"0 to 25": 9, "25 to 50": 42, "50 to 75": 21, "75 to 100": 13, "100 to 125": 4, "125 to 150": 4, "150 to 175": 1, "175 to 200": 1, "200 to 225": 1, "over 225": 4}, "percent_of_heat_by_branch": {"1": 25, "2": 34, "3": 26, "4": 1, "5": 1, "6": 5, "7 to 42": 9}, "modes_that_carry_the_most_heat": [{"branch": 3, "at": "q = (1/9, 1/9, 1/9)", "equivalent_wavevectors": 8, "frequency_cm-1": 43, "speed_km_per_s": 6.1, "lifetime_ps": 96, "percent_of_heat": 10.5}, {"branch": 3, "at": "q = (2/9, 0, 0)", "equivalent_wavevectors": 6, "frequency_cm-1": 44, "speed_km_per_s": 5.5, "lifetime_ps": 78, "percent_of_heat": 4.8}, {"branch": 3, "at": "q = (1/3, 1/9, 1/9)", "equivalent_wavevectors": 24, "frequency_cm-1": 76, "speed_km_per_s": 5.1, "lifetime_ps": 26, "percent_of_heat": 4.2}, {"branch": 2, "at": "q = (1/9, 1/9, 1/9)", "equivalent_wavevectors": 8, "frequency_cm-1": 17, "speed_km_per_s": 2.5, "lifetime_ps": 230, "percent_of_heat": 4.1}, {"branch": 1, "at": "q = (1/9, 1/9, 1/9)", "equivalent_wavevectors": 8, "frequency_cm-1": 17, "speed_km_per_s": 2.5, "lifetime_ps": 230, "percent_of_heat": 4.1}, {"branch": 2, "at": "q = (2/9, 2/9, 0)", "equivalent_wavevectors": 12, "frequency_cm-1": 37, "speed_km_per_s": 3.3, "lifetime_ps": 110, "percent_of_heat": 4.0}, {"branch": 2, "at": "q = (2/9, 0, 0)", "equivalent_wavevectors": 6, "frequency_cm-1": 26, "speed_km_per_s": 3.2, "lifetime_ps": 180, "percent_of_heat": 3.8}, {"branch": 1, "at": "q = (2/9, 0, 0)", "equivalent_wavevectors": 6, "frequency_cm-1": 26, "speed_km_per_s": 3.2, "lifetime_ps": 180, "percent_of_heat": 3.8}], "heat_capacity_weighted_anharmonic_linewidth_percent_of_frequency": 1.6, "cubic_forces_at_classical_thermal_displacements_percent_of_harmonic": 17, "four_phonon_percent_of_heat_carrying_phonons_scattering": 4, "tunnelling_percent_of_conductivity": 4}, "ground_state": {"method": "r²SCAN", "program": "dft", "energy_above_hull_meV_per_atom": 16, "magnetic_order": "none"}, "notes_on_the_results": {"notes": ["The conductivity would be 4% higher without four-phonon scattering, and unchanged in the relaxation-time approximation.", "Our own correction for the longest sound waves, which phono3py's mesh samples poorly, gives 15% of the conductivity.", "Tunnelling isn't calculated again for the mean values without four-phonon scattering, with one isotope of each element and in grains, but is held at 0.58 W/(m K).", "By the fitted force constants, the lowest optical mode at Γ is 94 cm⁻¹, with 92% of its kinetic energy on In; and the lowest mode of the waves that double the cell, at L, is 60 cm⁻¹, moving the atoms mostly across the wavevector, with 76% of its kinetic energy on In and 18% on O.", "A separate calculation of its harmonic spectrum, by frozen waves, found no imaginary mode at its own wavevectors.", "The remaining notes are on the crystal's structure and ground state.", "The crystal lies 16 meV per atom above another structure of this formula, one built by analogy with a form of SrIn₂O₄, in space group Pnma."]}, "run_times": {"this_property": ["Drawing of randomly displaced supercells: 1 s on 4 vCPUs (AMD EPYC).", "r²SCAN single point, 16 runs: from 12 s (42 atoms, 4 k-points) to 21 s (42 atoms, 2×2×2 k-mesh) on 4 vCPUs (AMD EPYC), summing to 4.6 min.", "r²SCAN single point, 32 runs: from 8 s (70 atoms, 4 k-points) to 21 s (70 atoms, 12 k-points) on 16 vCPUs (AMD EPYC), summing to 6.1 min.", "r²SCAN DFPT permittivity and Born charges with their ground state (14 atoms, 4×4×4 k-mesh, further k-points of its own for the field's response): 9 s on 16 vCPUs (AMD EPYC).", "phono3py and FourPhonon, phonon Boltzmann transport with three-phonon scattering and randomly sampled four-phonon processes, after a fit of force constants to given forces (14 atoms, 729 three-phonon q-points): 2.0 min on 16 vCPUs (AMD EPYC).", "Together these used 2.5 vCPU-hours."]}}